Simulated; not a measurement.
{"formula": "WCrRhIr", "space_group": "Pmmm", "property": "electric field gradients and quadrupole couplings", "method": {"name": "r²SCAN", "program": "dft", "known_error": "These runs use the DFT code's usual PAW data, as the ground state did."}, "notes": ["The gradients are for atoms at rest. Vzz is the tensor's principal value of largest size. A coupling is the size of eQVzz/h, for the isotope's tabulated quadrupole moment Q (Stone, IAEA, INDC(NDS)-0833, 2021).", "Spin–orbit coupling is left out, which can move the gradients at and beside W and Ir. In our tests it moved some heavy elements' by next to nothing, and Bi's in Bi₂Se₃ by over half.", "We haven't compared a gradient at W with measurement, so the known error doesn't cover it.", "The gradients are those of the magnetic state, whose order, uneven filling of the orbitals or slight distortion can give a site a gradient or an asymmetry that the structure's symmetry forbids. Where it makes a site's atoms differ, the largest is given. An NQR line leaves out the hyperfine field of that order, which would split it.", "The remaining notes are on the crystal's structure and ground state.", "r²SCAN puts the magnetic metals Cr, Fe and Co too low in energy beside many of their compounds, so one that has been made can seem unstable, most of all where that element is among its competing phases.", "r²SCAN can give a metal moments that are too large, or that the real one lacks, and can choose the wrong order."], "caution": "Some of these results are doubtful; see the notes after them.", "values": {"sites": {"W": {"Vzz_1e21_V_per_m2": 4.44, "asymmetry": 0.58}, "Cr": {"Vzz_1e21_V_per_m2": -0.61, "asymmetry": 0.31, "isotope": "53Cr", "quadrupole_coupling_size_MHz": 2.22, "highest_NQR_line_MHz": 1.13}, "Rh": {"Vzz_1e21_V_per_m2": 2.39, "asymmetry": 0.81}, "Ir": {"Vzz_1e21_V_per_m2": -3.51, "asymmetry": 0.3, "Vzz_axis": "along b", "isotope": "191Ir", "quadrupole_coupling_size_MHz": 69.2, "highest_NQR_line_MHz": 35.1}}}, "structure": {"cell": {"a": 3.781, "b": 3.83, "c": 3.863}, "sites": [["W", "1a", 0, 0, 0], ["Cr", "1g", 0, 0.5, 0.5], ["Rh", "1d", 0.5, 0, 0.5], ["Ir", "1f", 0.5, 0.5, 0]], "relaxed_in": "r²SCAN", "starting_structure": "a calculated one from the Alexandria database"}, "ground_state": {"method": "r²SCAN", "program": "dft", "energy_above_hull_meV_per_atom": 65, "magnetic_order": "antiferromagnetic"}, "notes_on_the_results": {"notes": ["By Löwdin's projections in the DFT code, Ir's d orbitals hold 7.89 electrons, and dxy + dx²−y² − (dxz + dyz)/2 − dz² is +0.03, with z along the axis of Vzz. These counts move charge from anions to cations, so they compare only between sites with like neighbours, and to about 0.03 electron. A positive imbalance makes Vzz more positive, but uneven p orbitals, which aren't counted, often outweigh it.", "The gradient at Ir is less sure than the known error says.", "At W, Cr and Rh, a coarser mesh of k-points may change the gradient by up to a quarter, or by 0.04 × 10²¹ V/m² where it is small.", "Where the asymmetry is near 1, Vzz's sign and axis say little."]}, "run_times": {"this_property": ["r²SCAN single point with electric field gradients (8 atoms, 15×15×15 k-mesh, spin-polarised): 2.0 min on 16 vCPUs (Intel Xeon).", "r²SCAN single point with electric field gradients on a coarser k-mesh as a check (8 atoms, 12×12×12 k-mesh, spin-polarised): 38 s on 16 vCPUs (Intel Xeon).", "r²SCAN single point (8 atoms, 9×9×9 k-mesh, spin-polarised): 24 s on 16 vCPUs (Intel Xeon).", "Together these used 49 vCPU-minutes."]}}